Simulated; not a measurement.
{"reaction": "[MoO₂F₂(OH)(H₂O)]⁻ + HF ⇌ [MoO₂F₃(H₂O)]⁻ + H₂O", "what": "Exchange of hydroxide, oxide or water for HF, to give Mo(VI) with 3 × fluoride, at a net charge of −1", "ligand": {"name": "fluoride", "as_a_neutral_molecule": "HF", "SMILES_without_its_movable_protons,_and_with_its_donors_numbered": "[F-:1]"}, "about": "An equilibrium in water at 25 °C and infinite dilution, of the sort that decides what wet etches, cleans and polishes dissolve and keep in solution. A complex here has one central atom, and is given in its lowest form found, with whatever number of bound waters that has. Ions and ligands are crossed to fill series, so many of these species would really precipitate, polymerise or react further, or form too slowly to be seen, and none of that is considered.", "series": ["Exchange of hydroxide, oxide or water for HF, to give M(VI) with 3 × fluoride, at a net charge of −1", "Exchange of hydroxide, oxide or water for L, with a charge of 0, to give Mo(VI) with 3 × L, at a net charge of −1", "Exchange of hydroxide, oxide or water for HF, to give Mo(VI) with n × fluoride, at a net charge of −1", "Exchange of hydroxide, oxide or water for HF, to give Mo(VI) with 3 × fluoride, at a net charge of q"], "method": {"solvent": "There are two models of the water, both inside a continuum. The fuller one gives each solute 12 explicit outer waters, beyond any that are bound to its centre. The other has no outer waters. The continuum has no hydrogen bonds, and hydrates small or highly charged ions too weakly, so without outer waters a reaction that neutralises charge is often too favourable by many powers of ten.", "structures": "The learned potential OrbMol-v2, with a cheap continuum and corrections from DFT, searched the number of bound waters, the donors, the protons' places, the shape and the conformation. The lowest forms were then relaxed in B3LYP-D4 by PySCF, in C-PCM water with SMD's radii, with def2-SVP on H to F, def2-TZVP on heavier atoms (less the main groups' f functions), and diffuse functions on N, chalcogens and halogens. They were ranked by their free energy in ωB97M-V, the main method, less 8 kJ/mol for each bound water, which is our estimate of its gain from outer waters. The lowest was given outer waters, as were any close second and any likely form with one or two more bound waters, which may last only among outer ones. The lowest of those was then taken, by that method and the potential's vibrations, or by DFT's own where those were in doubt. It's used in every method. The model with no outer waters uses the form from which that cluster was begun, which needn't be its own lowest. Except under its clusters, a species is described below as it is with no outer waters.", "outer_waters": "The learned potential searched about 250 arrangements of the outer waters on that form, and B3LYP-D4 relaxed the whole of the likeliest cluster in which the solute keeps its protons and ligands. Its vibrations are from one-sided differences of DFT's forces, less the potential's estimate of their anharmonic error. A solute X has the chemical potential of X(H₂O)₁₂, less that of (H₂O)₁₂ at a twelfth of the liquid's concentration. One minimum so stands for the liquid's many arrangements. Bound waters may come off as it relaxes, which leaves more than 12 outer ones, and those further ones are subtracted at water's own chemical potential. The solute's conformation isn't searched again among the waters, so it may keep an inner hydrogen bond that they would really open. A free ligand, or an ion with only water's ligands, usually has the mean of two or three independent searches. Any CCSD(T) value with outer waters is ωB97M-V's, plus what CCSD(T) changes in the reaction without them, in which each proton is for this counted as H₃O⁺ less H₂O. There is none if a species has another form among the waters.", "free_energies": "All methods share the terms for nuclear motion: a rigid rotor with B3LYP-D4's unscaled harmonic vibrations, from differences of its forces, with Grimme's free-rotor entropy for modes under about 100 cm⁻¹. Small imaginary wavenumbers, which waters' nearly free turns often give, count as real. The terms include the spin's multiplicity and the symmetry number, which for a complex and its clusters is that of its donors on the nearest ideal polyhedron, halved if it's chiral and its ligand isn't. A linear complex has the whole molecule's, if that is larger. Other forms, conformers and orbital degeneracy aren't counted. Solutes are at 1 mol/L, and water is the pure liquid.", "stand_ins": "So it searched again, with a closed-shell element standing in for the centre, for the forms and outer waters of [MoO₂F₂(OH)]⁻, and for the forms and outer waters of [MoO₂F₃(H₂O)]⁻. DFT relaxed both results with the real element, and the second was taken if it was clearly lower or a new form.", "energies": "Final energies are single points by PySCF, in the def2-TZVPD basis with density fitting, in SMD's continuum of water at 25 °C, with SMD18's radii for Br and I and at least 2 Å for each metal. Elements past Kr have def2's scalar-relativistic core potentials, and there is no other relativity, no spin–orbit coupling and no counterpoise correction. The second continuum is C-PCM, with 1.2 times the van der Waals radii (1.32 Å for H, and at least 2.4 Å for metals) and no surface tensions. The values in a vacuum are on the same structures. There most ions with two or more negative charges don't bind their last electrons, which only the basis holds in. CCSD(T) is a composite estimate of its basis limit in a vacuum, with ωB97M-V's solvation energy added: Hartree–Fock in quadruple zeta, MP2's correlation extrapolated from triple and quadruple zeta (both by PySCF), and Psi4's DLPNO-CCSD(T) less its local MP2 in triple zeta, with its normal cut-offs, but for a tight one on pairs and looser ones on triples. The bases are jun-cc-pV(n+d)Z for H, B to F and Al to Cl, cc-pwCVnZ for the d block, and aug-cc-pwCVnZ less its highest diffuse shell for the heavier p block, with core potentials from Cu on. The d block's outer cores and the heavier p block's d shells are correlated, and other cores are frozen. On 14 small reactions of ours, the local approximation was 0.014 eV (0.6% of their mean size) from canonical CCSD(T) on average, and at most 0.04 eV (3%), and bound every complex a little too weakly. The local approximation can err more for a metal's oxo ions than for other species. On seven such reactions it was within 0.04 eV of canonical CCSD(T) for four, and off by 1.0, 2.2 and 2.3 powers of ten for the rest, the last being for HMnO₄'s pKa with no outer waters, which it puts at −2.0 against the canonical −4.3 (about 50% off).", "water": "With outer waters, a water molecule's chemical potential is the step from (H₂O)₁₂ to (H₂O)₁₃, by the means of about 16 searches of each. Without them, it's that of one molecule in the continuum, at 55.34 mol/L.", "properties": "Charges, spins and Wiberg's bond orders are of ωB97M-V's orbitals in SMD, in intrinsic atomic orbitals that are built on the free atoms' Hartree–Fock orbitals. The frontier levels are that calculation's too, where the lowest empty one is often a diffuse state, and the dipole is about the centre of mass.", "tests": "Of 464 species that were searched again with twice the starts, 13 came out over 14 kJ/mol lower with outer waters, which is 2.5 powers of ten in a constant, and 13 as much higher. The largest fall was 25 kJ/mol. Of 925 searches of outer waters on ions that had several, 1 ended over 25 kJ/mol above their middle one, or the lower of two. Such a stray is left out, but wouldn't be noticed in a complex with a ligand, which nearly always has only one. In 189 reactions with no outer waters, ωB97M-V/def2-QZVPPD was 2.9 kJ/mol from the main method on average (4.2% of their free energies' mean size). In 189 reactions with no outer waters, ωB97M-V by Psi4 was 0.9 kJ/mol from the main method on average (1.3% of their free energies' mean size).", "runs": "The runs below include those on rival forms, whose warnings needn't apply to the forms that are used."}, "results": [{"model": "with 12 outer waters", "equation": "[MoO₂F₂(OH)(H₂O)]⁻ + HF ⇌ [MoO₂F₃(H₂O)]⁻ + H₂O", "known_error": "We found too few measured constants of this sort to check it. As a rough guide, this is the check of our binding constants. Against 553 binding constants that were measured, or follow from measured constants, ωB97M-V's values with 12 outer waters were 2.5 powers of ten off on average (50% of their mean size), with a mean error of +1.8.", "scatter": "Independent searches of one solute's outer waters scatter by about 6 kJ/mol, which here is a standard deviation of about 1.5 in the value.", "log₁₀ K of exchange": {"ωB97M-V": 5.6, "PBE0-D3(BJ)": 4.5, "r²SCAN-D4": 4.9}, "agreement": "The 3 methods agree in sign, and span 1.1, or 20% of ωB97M-V's value. They share the structures and the model of the water, whose errors aren't in that spread."}, {"model": "with no outer waters", "equation": "[MoO₂F₂(OH)]⁻ + HF ⇌ [MoO₂F₃(H₂O)]⁻", "known_error": "We found too few measured constants of this sort to check it. As a rough guide, this is the check of our binding constants. Against 553 binding constants that were measured, or follow from measured constants, ωB97M-V's values with no outer waters were 9.3 powers of ten off on average (185% of their mean size), with a mean error of +9.3.", "log₁₀ K of exchange": {"ωB97M-V": 6.1, "PBE0-D3(BJ)": 4.6, "r²SCAN-D4": 6.6, "LC-ωPBE-D3(BJ)": 5.7, "CCSD(T)": 5.9}, "agreement": "The 5 methods agree in sign, and span 2.0, or 33% of ωB97M-V's value. They share the structures and the model of the water, whose errors aren't in that spread.", "in_another_continuum": {"ωB97M-V in C-PCM": 6.7}}], "free_energy's_parts_kJ_per_mol": {"ωB97M-V energy in a vacuum": -66.8, "ωB97M-V SMD solvation": -8.6, "B3LYP-D4 nuclear motion, with spin and symmetry": 40.8, "total with no outer waters": -34.6, "ωB97M-V change to the model with outer waters": 2.9, "total with 12 outer waters": -31.7}, "species": [{"species": "[MoO₂F₂(OH)]⁻", "spin": "singlet", "coordination_number": 5, "shape": "distorted trigonal bipyramidal", "opposite_each_other": ["F and OH"], "bonds_to_the_centre": [{"donor": "F", "B3LYP-D4_lengths_Å": [1.954, 1.965], "ωB97M-V_bond_orders": [0.52, 0.49]}, {"donor": "O", "B3LYP-D4_lengths_Å": [1.706, 1.707], "ωB97M-V_bond_orders": [1.68, 1.71]}, {"donor": "OH", "B3LYP-D4_lengths_Å": [1.936], "ωB97M-V_bond_orders": [0.73]}], "ωB97M-V_charges_e": {"Mo": 2.0, "F, on average": -0.62, "O, on average": -0.66, "OH": -0.45}, "most_positive_proton": {"on": "O", "ωB97M-V_charge_e": 0.404, "B3LYP-D4_bond_length_Å": 0.971}, "ωB97M-V_levels_eV": {"highest filled": -10.953, "lowest empty": -0.016}, "ωB97M-V_dipole_D": 2.92, "ωB97M-V_SMD_solvation_energy_kJ_per_mol": -245.5, "CCSD_T1_diagnostic": 0.0244, "B3LYP-D4_zero_point_energy_kJ_per_mol": 60.0, "symmetry_number": 1, "searched": {"relaxations by the learned potential": 396, "constitutions ranked by DFT": 20, "forms that DFT began to relax": 10}, "other_forms": [{"form": "[MoO₂F₂(OH)(H₂O)]⁻", "spin": "singlet", "shape": "octahedral", "donors": {"F": 2, "O": 2, "H₂O": 1, "OH": 1}, "free_energy_above_it_with_no_outer_waters_kJ_per_mol": {"ωB97M-V": 3.6, "PBE0-D3(BJ)": 9.1, "r²SCAN-D4": 1.7, "LC-ωPBE-D3(BJ)": 7.9}}], "its_clusters_with_outer_waters": [{"its_form_in_this_cluster": {"form": "[MoO₂F₂(OH)(H₂O)]⁻", "spin": "singlet", "shape": "octahedral", "donors": {"F": 2, "O": 2, "OH": 1, "H₂O": 1}}, "hydrogen_bonds_given_to_the_outer_waters": 3, "hydrogen_bonds_taken_from_them": 6, "ωB97M-V_charge_on_them_e": -0.14, "B3LYP-D4_bonds_to_the_centre_Å": {"F": [1.955, 2.1], "O": [1.702, 1.705], "OH": [1.943], "H₂O": [2.414]}, "ωB97M-V_chemical_potential_less_that_with_no_outer_waters_kJ_per_mol": 8.4}]}, {"species": "HF", "spin": "singlet", "most_positive_proton": {"on": "F", "ωB97M-V_charge_e": 0.511, "B3LYP-D4_bond_length_Å": 0.936}, "ωB97M-V_most_negative_donor's_charge_e": -0.51, "ωB97M-V_levels_eV": {"highest filled": -14.327, "lowest empty": 2.126}, "ωB97M-V_dipole_D": 2.17, "ωB97M-V_SMD_solvation_energy_kJ_per_mol": -17.9, "CCSD_T1_diagnostic": 0.01, "B3LYP-D4_zero_point_energy_kJ_per_mol": 23.4, "symmetry_number": 1, "searched": {"relaxations by the learned potential": 88, "constitutions ranked by DFT": 1, "forms that DFT began to relax": 1}, "its_clusters_with_outer_waters": [{"hydrogen_bonds_given_to_the_outer_waters": 1, "hydrogen_bonds_taken_from_them": 2, "ωB97M-V_charge_on_them_e": 0.17, "ωB97M-V_chemical_potential_less_that_with_no_outer_waters_kJ_per_mol": -12.1}, {"hydrogen_bonds_given_to_the_outer_waters": 1, "hydrogen_bonds_taken_from_them": 1, "ωB97M-V_charge_on_them_e": 0.16, "ωB97M-V_chemical_potential_less_that_with_no_outer_waters_kJ_per_mol": -9.1}, {"hydrogen_bonds_given_to_the_outer_waters": 1, "hydrogen_bonds_taken_from_them": 2, "ωB97M-V_charge_on_them_e": 0.17, "ωB97M-V_chemical_potential_less_that_with_no_outer_waters_kJ_per_mol": -8.6}]}, {"species": "[MoO₂F₃(H₂O)]⁻", "spin": "singlet", "coordination_number": 6, "shape": "distorted octahedral", "opposite_each_other": ["F and F", "F and O", "H₂O and O"], "bonds_to_the_centre": [{"donor": "F", "B3LYP-D4_lengths_Å": [1.93, 1.932, 1.995], "ωB97M-V_bond_orders": [0.56, 0.55, 0.44]}, {"donor": "O", "B3LYP-D4_lengths_Å": [1.699, 1.713], "ωB97M-V_bond_orders": [1.75, 1.69]}, {"donor": "H₂O", "B3LYP-D4_lengths_Å": [2.424], "ωB97M-V_bond_orders": [0.15]}], "ωB97M-V_charges_e": {"Mo": 2.0, "F, on average": -0.61, "O, on average": -0.63, "H₂O": 0.1}, "most_positive_proton": {"on": "O", "ωB97M-V_charge_e": 0.428, "B3LYP-D4_bond_length_Å": 0.971}, "ωB97M-V_levels_eV": {"highest filled": -10.999, "lowest empty": -0.029}, "ωB97M-V_dipole_D": 5.76, "ωB97M-V_SMD_solvation_energy_kJ_per_mol": -272.1, "CCSD_T1_diagnostic": 0.0229, "B3LYP-D4_zero_point_energy_kJ_per_mol": 95.7, "symmetry_number": 1, "searched": {"relaxations by the learned potential": 704, "constitutions ranked by DFT": 21, "forms that DFT began to relax": 18}, "other_forms": [{"form": "[MoO₂F₃]⁻", "spin": "singlet", "shape": "trigonal bipyramidal", "donors": {"F": 3, "O": 2}, "free_energy_above_it_with_no_outer_waters_kJ_per_mol": {"ωB97M-V": -5.1, "PBE0-D3(BJ)": -10.8, "r²SCAN-D4": -2.8, "LC-ωPBE-D3(BJ)": -9.7}}], "B3LYP-D4_harmonic_wavenumbers_cm⁻¹": "118 140 153 172 200 227 239 269 274 309 358 402 455 541 542 555 906 980 1565 3755 3834", "B3LYP-D4_atoms_Å": "Mo 0.000 0.000 0.000; F 0.899 1.582 0.644; F -0.214 -1.819 -0.613; F 1.268 -0.877 1.267; O -0.446 0.702 -1.498; O -1.399 0.097 0.958; O 2.103 -0.245 -1.180; H 2.685 -0.926 -0.806; H 2.026 -0.456 -2.124", "its_clusters_with_outer_waters": [{"hydrogen_bonds_given_to_the_outer_waters": 2, "hydrogen_bonds_taken_from_them": 5, "ωB97M-V_charge_on_them_e": -0.07, "B3LYP-D4_bonds_to_the_centre_Å": {"F": [1.936, 1.937, 2.075], "O": [1.698, 1.71], "H₂O": [2.247]}, "ωB97M-V_chemical_potential_less_that_with_no_outer_waters_kJ_per_mol": 1.3}], "the_first_cluster's_B3LYP-D4_atoms_Å": "Mo 0.000 0.000 0.000; F 1.719 0.435 0.777; F -1.297 -0.930 -1.097; F 0.701 -1.929 0.303; O -0.246 1.555 -0.668; O -0.912 0.022 1.431; O 1.224 -0.410 -1.840; H 1.282 -1.287 -2.293; H 2.019 0.110 -2.107; O 3.218 -2.577 -0.570; H 3.119 -2.625 -1.534; H 2.320 -2.337 -0.247; O 3.490 0.830 -2.695; H 3.937 0.608 -1.842; H 3.629 0.043 -3.275; O -1.168 -1.321 -3.881; H -0.787 -0.508 -4.297; H -1.257 -1.094 -2.936; O 3.748 -5.097 0.397; H 3.607 -4.187 0.036; H 4.518 -5.441 -0.080; O 1.195 -2.687 -3.327; H 0.897 -3.321 -2.630; H 0.358 -2.314 -3.691; O 3.541 -1.476 -4.219; H 4.298 -2.072 -4.113; H 2.763 -1.986 -3.898; O -0.022 0.933 -4.993; H 0.415 1.493 -4.304; H 0.700 0.653 -5.576; O 1.189 2.492 -3.038; H 2.050 2.035 -2.936; H 0.691 2.241 -2.235; O 4.323 -0.015 -0.184; H 4.088 -0.960 -0.326; H 3.524 0.329 0.257; O 0.101 -4.094 -1.254; H 0.236 -3.369 -0.608; H 0.536 -4.895 -0.871; O 1.365 -6.296 -0.206; H 2.266 -5.937 -0.006; H 1.506 -6.966 -0.892; O -2.066 -4.010 -3.024; H -1.871 -3.185 -3.502; H -1.340 -4.074 -2.364"}], "run_times": ["a search by a learned potential (OrbMol-v2, with a cheap continuum), with single points by B3LYP-D4 in C-PCM water in PySCF, 4 runs (2 to 13 atoms): 18 to 71 s each on 8 vCPUs (AMD EPYC, Intel Xeon).", "relaxation of the likeliest forms by B3LYP-D4 in C-PCM water, in PySCF, 8 runs (2 to 10 atoms): 16 to 231 s each on 4 vCPUs (AMD EPYC, Intel Xeon).", "a search by a learned potential (OrbMol-v2, with a cheap continuum), with single points and forces by B3LYP-D4 in C-PCM water in PySCF, 2 runs (12 to 13 atoms): 108 to 183 s each on 8 vCPUs (AMD EPYC, Intel Xeon).", "a search by a learned potential (OrbMol-v2, with a cheap continuum and a closed-shell stand-in for the centre), with single points and forces by B3LYP-D4 in C-PCM water in PySCF, 2 runs (12 to 13 atoms): 158 to 192 s each on 8 vCPUs (AMD EPYC).", "vibrations by B3LYP-D4 in C-PCM water, in PySCF, 6 runs (2 to 10 atoms): 5 to 223 s each on 4 vCPUs (AMD EPYC, Intel Xeon).", "def2-TZVPD single points in PySCF, in four functionals in SMD water, and in ωB97M-V also in C-PCM and a vacuum, 7 runs (2 to 10 atoms): 9 to 221 s each on 4 vCPUs (AMD EPYC, Intel Xeon).", "a search for forms with more bound waters by a learned potential (OrbMol-v2, with a cheap continuum), with single points by B3LYP-D4 in C-PCM water in PySCF, 2 runs (12 to 13 atoms): 24 to 40 s each on 8 vCPUs (AMD EPYC, Intel Xeon).", "a search of outer waters by a learned potential (OrbMol-v2, with a cheap continuum), 7 runs (38 to 46 atoms): 374 to 1,017 s each on 32 vCPUs (AMD EPYC, Intel Xeon).", "relaxation with outer waters by B3LYP-D4 in C-PCM water, in PySCF, 11 runs (38 to 46 atoms): 313 to 960 s each on 16 vCPUs (AMD EPYC, Intel Xeon).", "a search of outer waters by a learned potential (OrbMol-v2, with a cheap continuum), with a closed-shell stand-in for the centre, 4 runs (42 to 46 atoms): 741 to 1,056 s each on 32 vCPUs (AMD EPYC, Intel Xeon).", "def2-TZVPD single points in PySCF, in three functionals in SMD water, 4 runs (42 to 46 atoms): 741 to 942 s each on 16 vCPUs (AMD EPYC).", "vibrations with outer waters by B3LYP-D4 in C-PCM water, in PySCF, 6 runs (38 to 45 atoms): 856 to 1,775 s each on 32 vCPUs (AMD EPYC).", "def2-TZVPD single points in PySCF, in three functionals in SMD water, 3 runs (38 atoms): 551 to 857 s each on 8 vCPUs (AMD EPYC, Intel Xeon).", "a search by a learned potential (OrbMol-v2, with a cheap continuum and a closed-shell stand-in for the centre), with single points by B3LYP-D4 in C-PCM water in PySCF (12 atoms): 69 s on 8 vCPUs (Intel Xeon)."]}